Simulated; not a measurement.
{"formula": "Ba3Mg2Ag4Zn2", "space_group": "P-3m1", "property": "plasma frequency and Fermi velocity", "method": {"name": "r²SCAN", "program": "The DFT code and BoltzTraP2 26.3.1", "known_error": "In our tests on 28 metals, its plasma frequencies missed the measured ones by 13% in the median and were mostly too high, most of all in the magnets Fe and FeSn, at 1.7 and 2.6 times the measured."}, "notes": ["BoltzTraP2 interpolated the bands from 1517 irreducible k-points. The sums over the Fermi surface are at 300 K, without spin–orbit coupling. The plasma frequency is Drude's, unscreened. All electrons are taken to have one mean free path λ, which isn't calculated. Correlations that make electrons heavier are left out."], "values": {"plasma_frequency_eV": 3.77, "rms_fermi_velocity_1e5_m_per_s": 5.09, "resistivity_times_mean_free_path_1e-16_ohm_m2": 20.9, "lowest_plasma_frequency_eV": 3.08, "highest_plasma_frequency_eV": 4.07, "resistivity_times_mean_free_path_along_best_axis_1e-16_ohm_m2": 17.8, "resistivity_times_mean_free_path_along_worst_axis_1e-16_ohm_m2": 31.9}, "structure": {"cell": {"a": 4.686, "c": 16.965}, "sites": [["Ba", "1a", 0, 0, 0], ["Ba", "2c", 0, 0, 0.2704], ["Mg", "2d", "1/3", "2/3", 0.4424], ["Ag", "2d", "1/3", "2/3", 0.1347], ["Ag", "2d", "1/3", "2/3", 0.6045], ["Zn", "2d", "1/3", "2/3", 0.8647]], "relaxed_in": "r²SCAN", "starting_structure": "a calculated one from the Alexandria database"}, "ground_state": {"method": "r²SCAN", "program": "dft", "energy_above_hull_meV_per_atom": 88, "magnetic_order": "none"}, "notes_on_the_results": {"notes": ["The plasma frequency is 4.07 eV in the ab plane and 3.08 along c, with a root mean square of 3.77. On their own k-mesh, these sums have 0.62 states per eV and atom at the Fermi level.", "The resistivity times λ is 17.8 × 10⁻¹⁶ Ω m² in the ab plane and 31.9 along c, with a harmonic mean of 20.9."]}, "run_times": {"this_property": ["r²SCAN single point with band energies, 10 runs (11 atoms, 225 k-points): from 9 s (bands at 36 k-points) to 39 s (bands at 759 k-points) on 16 vCPUs (AMD EPYC), summing to 4.3 min.", "BoltzTraP2, band interpolation and Boltzmann transport, 5 runs (11 atoms, 8 bands): from 8 s (36 irreducible k-points) to 18 s (1,517 irreducible k-points) on 4 vCPUs (Intel Xeon), summing to 52 s.", "Together these used 73 vCPU-minutes."]}}